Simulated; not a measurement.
{"formula": "Fe3Zn2", "space_group": "P-1", "property": "magnetic moments under pressure", "method": {"name": "r²SCAN, from cells of slightly less and more volume with the shape and atoms relaxed, at 0 K", "program": "dft", "known_error": "In our tests of r²SCAN on three strongly magnetic metals, the net moment's fall with pressure was within 12% of the measured one in two of them, but three times too small in YFe₂, and in 29 crystals whose d ln m/d ln V was 1 or more, another meta-GGA found no magnetic order in half, and typically differed by a factor of two in the rest."}, "notes": ["The remaining notes are on the crystal's structure and ground state.", "r²SCAN puts the magnetic metals Cr, Fe and Co too low in energy beside many of their compounds, so one that has been made can seem unstable, most of all where that element is among its competing phases.", "r²SCAN can give a metal moments that are too large, or that the real one lacks, and can choose the wrong order."], "values": {"log_moment_slope_with_log_volume": 0.56, "hydrostatic_bulk_modulus_GPa": 138}, "structure": {"cell": {"a": 4.841, "b": 4.907, "c": 5.77, "alpha": 72.87, "beta": 72.57, "gamma": 84.54}, "sites": [["Fe", "2i", 0.0885, 0.2082, 0.0499], ["Fe", "2i", 0.3006, 0.5868, 0.1416], ["Fe", "2i", 0.3045, 0.5885, 0.6651], ["Zn", "2i", 0.0972, 0.2024, 0.5505], ["Zn", "2i", 0.4993, 0.0104, 0.7551]], "relaxed_in": "r²SCAN", "starting_structure": "a calculated one from the Alexandria database"}, "ground_state": {"method": "r²SCAN", "program": "dft", "energy_above_hull_meV_per_atom": 43, "magnetic_order": "ferromagnetic"}, "notes_on_the_results": {"notes": ["With 2% less and more volume (steps of 0.02 in ln V), and the shape and atoms relaxed, in the same magnetic order, the pressure changes by +2.89 and −2.62 GPa, which is a bulk modulus of 138 GPa. Each 1% of volume changes a by 0.29%, b by 0.42% and c by 0.28%, and the angles too.", "The integral of the spin density's size, which is 1.80 μB per atom, changes by −1.12% when squeezed and by +1.10% when stretched, so d ln m/d ln V is 0.56. The net moment changes by −0.073 and +0.071 μB per formula unit."]}, "run_times": {"this_property": ["r²SCAN relaxation in a fixed cell, 9 runs (10 atoms, 700 k-points, spin-polarised): from 42 s (1 step) to 81 s (3 steps) on 16 vCPUs (AMD EPYC), summing to 9.3 min."]}}